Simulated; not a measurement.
{"material": "amorphous Ge₄₀In₁₄Se₄₆", "family": "selector and phase-change alloys", "design": {"base": "Se", "second": "Ge", "second_percent": 40, "third": "In", "third_percent": 14, "fourth": null, "fourth_percent": 0}, "nominal_atomic_percent": {"Ge": 40.0, "In": 14.0, "Se": 46.0}, "method": "One cell of this glass, which learned potentials quenched from the melt and DFT then relaxed. One cell's values scatter about the glass's. The melts were cooled under a load, which was chosen to bring six trial glasses near their measured densities. So fast a quench leaves more disorder than a real glass has, and the composition may really crystallise or unmix. VASP then calculated the cells in r²SCAN+rVV10 at one k-point, without spin. A cell counts as relaxed if no force is over 0.15 eV/Å. A learned potential proposes how the ions follow a strain or a field, and directions in which it slides are pinned. That can leave one cell's modulus a fifth too high. The moduli are Voigt's averages, an upper bound. Neighbours are counted within 0.4 Å of the sum of their covalent radii but not across four-membered rings, and their means are over the atoms. The mean bond length averages each kind of bond's median. The formation energy is from the elements' crystals and molecules, whose runs had their own cutoff and k-meshes, with no correction. The electrons' responses are plain r²SCAN's. The spectrum is of independent electrons on a finer mesh, with the empty bands raised by HSE06's shift. Tauc's line is fitted where α is 100,000 to 400,000 per cm. The index is at 1550 nm, from that spectrum alone. The index leaves out the defects' absorption, below the Tauc gap or under 0.25 eV in r²SCAN. A nearly gapless cell's index can be a fifth from the others'.", "check_against_measurements": {"summary": "Against measurements on chalcogenide films and glasses, this method's mean error, and its root-mean-square error in a change, were: density 3% low and 4% (32 cases, and 1 with no value); Young's modulus 14% low and 20% (32 cases); index 7% high and 11% (18 cases); dielectric constant κ 4% high and 24% (8 cases, and 2 with no value); Tauc gap 22% low and 29% (27 cases). Over amorphous materials of all sorts, they were 1% high and 2% for 50 bond lengths, and 1% high and 13% for 53 coordination numbers. Between like materials the Tauc gap did no better than predicting no change. There were too few cases to judge dielectric constant κ. No formation energy or thermal conductivity was compared.", "properties": {"density": {"bar": "met", "least_change_taken_as_resolved": "10%"}, "Young's modulus": {"bar": "missed, with an error in a change of 20%, against a bar of 13% and 44% for predicting no change", "least_change_taken_as_resolved": "22%"}, "refractive index": {"bar": "missed, with an error in a change of 11%, against a bar of 3.5% and 22% for predicting no change", "least_change_taken_as_resolved": "13%"}, "mean bond length": {"bar": "missed, with an error in a change of 2.7% among films, against a bar of 2% and 22% for predicting no change", "least_change_taken_as_resolved": "4%"}, "mean coordination number": {"bar": "missed, with an error in a change of 13% (15% among films), against a bar of 10% and 69% for predicting no change", "least_change_taken_as_resolved": "17%"}}, "failed": {"Tauc gap, between like materials": "an error in a change of 29%, against a bar of 9% and 24% for predicting no change"}}, "doubts": ["Its gap in r²SCAN is under 0.25 eV on the spectrum's finer mesh, and defect levels often inflate such a cell's ε∞, which here is 13.7."], "atoms_in_the_cell": {"Ge": 40, "In": 14, "Se": 46}, "density_g_per_cm3": 5.21, "youngs_modulus_gpa": 42.828, "mean_coordination": 3.24, "mean_bond_length_angstrom": 2.577, "formation_energy_ev_per_atom": -0.221, "static_dielectric_constant": 25.323, "refractive_index": 3.981, "tauc_gap_ev": 0.494, "bulk_modulus_gpa": 30.501, "shear_modulus_gpa": 16.915, "electronic_dielectric_constant": 13.683, "hse06_gap_between_levels_at_gamma_ev": 0.725, "failures": [], "structure_from_the_learned_potential": {"cubic_cell_side_angstrom": 13.797, "positions_angstrom": {"Ge": [[1.324, 5.563, 12.079], [3.294, 5.172, 4.245], [5.387, 5.843, 12.391], [13.71, 6.825, 10.415], [6.546, 4.882, 5.96], [11.903, 2.678, 3.197], [2.421, 1.385, 12.616], [10.383, 10.759, 3.257], [4.914, 5.266, 9.882], [0.614, 10.936, 8.131], [1.678, 1.96, 4.415], [6.508, 6.044, 8.179], [0.868, 4.508, 3.996], [13.55, 13.36, 1.781], [11.9, 8.138, 11.528], [0.848, 0.668, 8.369], [12.667, 10.367, 9.849], [7.934, 9.954, 3.36], [4.2, 12.019, 12.712], [0.006, 1.041, 13.595], [11.2, 12.57, 1.717], [11.91, 13.345, 11.645], [5.307, 2.81, 10.185], [12.19, 2.939, 13.367], [10.508, 12.731, 6.629], [7.433, 9.993, 13.236], [0.189, 4.527, 0.302], [7.998, 4.389, 1.542], [13.052, 3.148, 11.015], [7.72, 2.329, 10.092], [1.779, 11.904, 1.789], [2.773, 11.62, 9.006], [10.051, 8.182, 9.765], [3.285, 13.123, 5.38], [6.396, 6.561, 4.121], [2.692, 0.073, 10.087], [4.883, 2.195, 3.447], [8.839, 6.102, 9.03], [8.442, 0.371, 3.351], [6.099, 6.194, 1.591]], "In": [[13.659, 7.41, 7.814], [8.567, 3.258, 6.164], [5.714, 11.58, 2.814], [3.151, 7.755, 1.623], [8.891, 10.51, 9.146], [10.427, 7.248, 1.363], [12.445, 3.583, 7.197], [10.76, 7.428, 5.033], [3.352, 8.082, 7.972], [12.719, 9.991, 13.375], [9.47, 3.194, 13.345], [6.45, 13.061, 7.606], [5.689, 9.467, 10.228], [6.247, 0.033, 12.797]], "Se": [[6.957, 7.874, 11.802], [1.69, 3.422, 10.921], [11.672, 11.04, 5.206], [10.317, 1.099, 1.815], [12.495, 1.499, 9.317], [1.373, 9.178, 6.547], [5.707, 13.666, 4.911], [13.399, 0.652, 3.92], [4.454, 1.109, 8.682], [5.129, 10.215, 0.405], [13.34, 5.674, 5.73], [9.878, 5.201, 2.883], [11.314, 8.645, 7.75], [0.069, 12.831, 6.789], [4.136, 7.315, 4.841], [0.257, 6.049, 2.156], [10.634, 11.763, 13.325], [3.12, 11.158, 3.727], [11.962, 9.16, 2.229], [4.235, 4.516, 2.116], [5.976, 8.402, 7.815], [10.064, 5.25, 7.15], [6.83, 11.818, 10.161], [3.09, 9.595, 10.301], [10.994, 12.14, 9.376], [7.381, 2.673, 3.236], [8.43, 1.271, 8.065], [4.987, 2.508, 12.538], [1.195, 2.569, 6.881], [4.522, 3.55, 5.67], [7.83, 8.253, 5.06], [0.118, 11.926, 11.455], [8.627, 0.971, 11.862], [10.99, 6.257, 12.905], [4.248, 11.449, 7.088], [10.871, 2.136, 5.445], [1.597, 2.666, 1.02], [12.267, 4.993, 9.711], [8.337, 11.363, 6.656], [7.407, 13.068, 1.418], [8.055, 8.518, 1.384], [1.481, 9.974, 0.469], [2.92, 5.619, 8.577], [8.813, 4.358, 10.759], [3.383, 13.429, 0.803], [3.164, 6.989, 12.554]]}}, "structure_relaxed_by_dft": {"cubic_cell_side_angstrom": 13.744, "positions_angstrom": {"Ge": [[1.352, 5.574, 12.168], [3.314, 5.261, 4.138], [5.477, 5.842, 12.481], [13.676, 6.975, 10.558], [6.539, 4.908, 5.933], [11.942, 2.614, 3.131], [2.066, 1.479, 12.892], [10.365, 10.7, 3.25], [4.905, 5.21, 9.899], [0.607, 10.862, 8.072], [1.732, 1.889, 4.542], [6.5, 5.978, 8.188], [0.906, 4.505, 3.975], [13.513, 13.378, 1.657], [11.67, 8.2, 11.483], [0.778, 0.703, 8.598], [12.488, 10.271, 9.646], [7.847, 10.144, 3.445], [4.453, 12.483, 12.515], [13.388, 0.813, 13.284], [11.182, 12.548, 1.763], [11.938, 13.319, 11.684], [5.326, 2.742, 10.285], [12.201, 2.975, 13.346], [10.493, 12.608, 6.462], [7.719, 9.931, 12.89], [0.271, 4.492, 0.44], [7.96, 4.335, 1.554], [12.903, 3.211, 10.944], [7.735, 2.299, 9.965], [1.657, 11.835, 1.809], [2.743, 11.405, 9.105], [9.928, 8.121, 9.651], [2.951, 13.21, 5.455], [6.519, 6.581, 4.078], [2.75, 13.361, 10.725], [4.84, 2.14, 3.511], [8.837, 6.006, 8.96], [8.305, 0.214, 3.382], [6.135, 6.197, 1.548]], "In": [[13.727, 7.325, 7.933], [8.549, 3.226, 6.022], [5.163, 11.365, 2.69], [3.996, 8.492, 1.488], [8.751, 10.375, 8.822], [10.167, 7.26, 1.317], [12.386, 3.6, 7.174], [11.051, 7.548, 4.933], [3.431, 7.904, 7.637], [12.649, 9.959, 13.299], [9.488, 3.148, 13.339], [6.299, 13.015, 7.546], [5.581, 9.345, 10.357], [6.469, 0.372, 12.985]], "Se": [[7.18, 7.692, 11.615], [1.639, 3.336, 11.038], [11.737, 10.844, 5.166], [10.206, 1.064, 1.879], [12.177, 1.679, 9.194], [1.291, 9.087, 6.462], [5.431, 13.676, 4.875], [13.416, 0.59, 3.879], [4.372, 0.873, 9.108], [5.174, 10.209, 13.058], [13.416, 5.683, 5.786], [9.837, 5.162, 2.874], [11.322, 8.475, 7.68], [0.108, 12.834, 6.833], [4.18, 7.415, 4.718], [0.144, 6.055, 2.226], [10.606, 11.818, 13.297], [2.29, 11.267, 4.038], [11.873, 9.056, 2.173], [4.288, 4.63, 2.042], [6.047, 8.339, 7.822], [10.053, 5.198, 7.057], [6.758, 11.693, 9.991], [2.991, 9.197, 10.065], [10.847, 12.013, 8.966], [7.354, 2.572, 3.275], [8.339, 1.215, 7.908], [5.16, 2.714, 12.669], [1.155, 2.513, 6.894], [4.484, 3.644, 5.668], [8.071, 8.19, 4.939], [0.093, 11.671, 11.409], [8.734, 0.942, 11.71], [10.799, 6.275, 12.798], [4.05, 11.478, 7.045], [10.913, 2.158, 5.382], [1.747, 2.828, 1.249], [12.322, 5.13, 9.67], [8.169, 11.35, 6.409], [7.336, 12.857, 1.418], [7.91, 8.704, 1.344], [1.471, 9.765, 0.725], [2.91, 5.491, 8.553], [9.014, 4.21, 10.602], [3.48, 13.232, 0.973], [3.232, 6.926, 12.791]]}}, "run_times": ["melt and quench on a learned NEP in LAMMPS, and an anneal on PET-MAD-S 1.6, 6 runs (100 atoms): 1,072 to 1,715 s each on 4 vCPUs (AMD EPYC).", "r²SCAN+rVV10 relaxation in VASP, 6 runs (100 atoms): 756 to 1,728 s each on 16 vCPUs (AMD EPYC, Intel Xeon).", "r²SCAN response to a field in VASP, 3 runs (100 atoms): 1,673 to 4,212 s each on 16 vCPUs (AMD EPYC, Intel Xeon).", "r²SCAN+rVV10 force constants in VASP, 3 runs (100 atoms): 398 to 840 s each on 16 vCPUs (AMD EPYC, Intel Xeon).", "r²SCAN+rVV10 elastic constants in VASP, 6 runs (100 atoms): 603 to 758 s each on 16 vCPUs (AMD EPYC, Intel Xeon).", "HSE06 levels in VASP, 4 runs (100 atoms): 113 to 204 s each on 16 vCPUs (AMD EPYC, Intel Xeon).", "r²SCAN optical spectrum in VASP, 4 runs (100 atoms): 321 to 629 s each on 16 vCPUs (AMD EPYC, Intel Xeon).", "r²SCAN response to a field in VASP, with no result: 117 s on 16 vCPUs (AMD EPYC)."]}